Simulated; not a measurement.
{"formula": "Ba5Ga3", "space_group": "I4/mcm", "property": "magnetic moments under pressure", "method": {"name": "r²SCAN, from cells of slightly less and more volume with the shape and atoms relaxed, at 0 K", "program": "dft", "known_error": "In our tests of r²SCAN on three strongly magnetic metals, the net moment's fall with pressure was within 12% of the measured one in two of them, but three times too small in YFe₂, and in 29 crystals whose d ln m/d ln V was 1 or more, another meta-GGA found no magnetic order in half, and typically differed by a factor of two in the rest."}, "caution": "Some of these results are doubtful; see the notes after them.", "values": {"log_moment_slope_with_log_volume": 4.13, "hydrostatic_bulk_modulus_GPa": 17.9}, "structure": {"cell": {"a": 8.66, "c": 17.319}, "sites": [["Ba", "4c", 0, 0, 0], ["Ba", "16l", 0.1846, 0.6846, 0.1446], ["Ga", "4a", 0, 0, 0.25], ["Ga", "8h", 0.4001, 0.9001, 0]], "relaxed_in": "r²SCAN", "starting_structure": "a guess, made by putting other elements into another crystal's structure, and relaxing or resizing it with learned potentials"}, "ground_state": {"method": "r²SCAN", "program": "dft", "energy_above_hull_meV_per_atom": 24, "magnetic_order": "ferromagnetic"}, "notes_on_the_results": {"notes": ["With 2% less and more volume (steps of 0.02 in ln V), and the shape and atoms relaxed, in the same magnetic order, the pressure changes by +0.38 and −0.34 GPa, which is a bulk modulus of 17.9 GPa. Each 1% of volume changes a by 0.33% and c by 0.34%.", "The integral of the spin density's size, which is 0.22 μB per atom, changes by −6.68% when squeezed and by +9.82% when stretched, so d ln m/d ln V is 4.13. The net moment changes by +0.017 and −0.025 μB per formula unit.", "Its elastic constants didn't settle whether the structure is mechanically stable, and these results are for it with its symmetry kept.", "The remaining notes are on the crystal's structure and ground state.", "DFT often gives a metal weak moments that the real one lacks, so this one's may not be real."]}, "run_times": {"this_property": ["r²SCAN relaxation in a fixed cell, 7 runs (16 atoms, 147 k-points, spin-polarised): from 32 s (2 steps) to 89 s (4 steps) on 16 vCPUs, summing to 7.5 min."]}}